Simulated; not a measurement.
{"formula": "Ru4InSn6", "space_group": "I-42m", "property": "Bader charges", "method": {"name": "r²SCAN, with Bader's analysis of the density", "program": "our DFT code", "known_error": "In our tests on over 100 crystals, our DFT code's and VASP's mean charges of an element differed by 0.01 e in the median, and by about 0.3 e at most, in perchlorates, where our DFT code's match a calculation with all the electrons."}, "notes": ["Sites are numbered by element in the order of the structure's list, and are given only where an element's atoms differ by 0.05 e or more.", "A Bader charge is not an oxidation state: in a salt it's usually smaller, and in an alloy it also counts how the atoms share the space.", "Our own script averages the atoms' charges, and gives any maximum of the density on a bond between two like atoms of a non-metal or metalloid to those atoms.", "Electrons between the atoms, as in an electride, count as an atom's unless the density has a maximum there.", "The values leave out spin–orbit coupling."], "values": {"mean_charges_e": {"Ru": -0.74, "In": 0.45, "Sn": 0.42}, "charges_of_unlike_sites_e": {"Sn1": 0.46, "Sn2": 0.4}, "mean_basin_volumes_Å3": {"Ru": 19.5, "In": 22.5, "Sn": 21.5}}, "structure": {"cell": {"a": 6.76, "c": 10.048}, "sites": [["Ru", "8i", 0.1794, 0.1794, 0.4221], ["In", "2a", 0, 0, 0], ["Sn", "4c", 0, 0.5, 0], ["Sn", "8i", 0.1698, 0.1698, 0.7085]], "relaxed_in": "r²SCAN", "starting_structure": "a calculated one from the Alexandria database"}, "ground_state": {"method": "r²SCAN", "program": "our DFT code", "energy_above_hull_meV_per_atom": 66, "magnetic_order": "none"}, "run_times": {"this_property": ["Our DFT code, r²SCAN single point with Bader charges (11 atoms, 432 k-points): 40 s on 4 vCPUs (AMD EPYC)."]}}